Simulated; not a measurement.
{"reaction": "[MoO₂(H₂O)₄]²⁺ + H⁺ + e⁻ ⇌ [MoO(OH)(H₂O)₄]²⁺", "what": "Reduction of Mo(VI) with only water's ligands, at a net charge of +2, to Mo(V), with a proton for each electron", "about": "An equilibrium in water at 25 °C and infinite dilution, of the sort that decides what wet etches, cleans and polishes dissolve and keep in solution. A complex here has one central atom, and is given in its lowest form found, with whatever number of bound waters that has. Ions and ligands are crossed to fill series, so many of these species would really precipitate, polymerise or react further, or form too slowly to be seen, and none of that is considered.", "series": ["Reduction of M(VI) with only water's ligands, at a net charge of +2, to M(V), with a proton for each electron", "Reduction of Mo(VI) with only water's ligands, at a net charge of q, to Mo(V), with a proton for each electron"], "method": {"solvent": "There are two models of the water, both inside a continuum. The fuller one gives each solute 12 explicit outer waters, beyond any that are bound to its centre. The other has no outer waters. The continuum has no hydrogen bonds, and hydrates small or highly charged ions too weakly, so without outer waters a reaction that neutralises charge is often too favourable by many powers of ten.", "structures": "The learned potential OrbMol-v2, with a cheap continuum and corrections from DFT, searched the number of bound waters, the donors, the protons' places, the shape and the conformation. The lowest forms were then relaxed in B3LYP-D4 by PySCF, in C-PCM water with SMD's radii, with def2-SVP on H to F, def2-TZVP on heavier atoms (less the main groups' f functions), and diffuse functions on N, chalcogens and halogens. They were ranked by their free energy in ωB97M-V, the main method, less 8 kJ/mol for each bound water, which is our estimate of its gain from outer waters. The lowest was given outer waters, as were any close second and any likely form with one or two more bound waters, which may last only among outer ones. The lowest of those was then taken, by that method and the potential's vibrations, or by DFT's own where those were in doubt. It's used in every method. The model with no outer waters uses the form from which that cluster was begun, which needn't be its own lowest. Except under its clusters, a species is described below as it is with no outer waters.", "outer_waters": "The learned potential searched about 250 arrangements of the outer waters on that form, and B3LYP-D4 relaxed the whole of the likeliest cluster in which the solute keeps its protons and ligands. Its vibrations are from one-sided differences of DFT's forces, less the potential's estimate of their anharmonic error. A solute X has the chemical potential of X(H₂O)₁₂, less that of (H₂O)₁₂ at a twelfth of the liquid's concentration. One minimum so stands for the liquid's many arrangements. Bound waters may come off as it relaxes, which leaves more than 12 outer ones, and those further ones are subtracted at water's own chemical potential. The solute's conformation isn't searched again among the waters, so it may keep an inner hydrogen bond that they would really open. A free ligand, or an ion with only water's ligands, usually has the mean of two or three independent searches. Any CCSD(T) value with outer waters is ωB97M-V's, plus what CCSD(T) changes in the reaction without them, in which each proton is for this counted as H₃O⁺ less H₂O. There is none if a species has another form among the waters.", "free_energies": "All methods share the terms for nuclear motion: a rigid rotor with B3LYP-D4's unscaled harmonic vibrations, from differences of its forces, with Grimme's free-rotor entropy for modes under about 100 cm⁻¹. Small imaginary wavenumbers, which waters' nearly free turns often give, count as real. The terms include the spin's multiplicity and the symmetry number, which for a complex and its clusters is that of its donors on the nearest ideal polyhedron, halved if it's chiral and its ligand isn't. A linear complex has the whole molecule's, if that is larger. Other forms, conformers and orbital degeneracy aren't counted. Solutes are at 1 mol/L, and water is the pure liquid.", "stand_ins": "So it searched again, with a closed-shell element standing in for the centre, for the outer waters of [MoO₂(H₂O)₄]²⁺, and for the outer waters of [MoO(OH)(H₂O)₄]²⁺. DFT relaxed both results with the real element, and the second was taken if it was clearly lower or a new form.", "energies": "Final energies are single points by PySCF, in the def2-TZVPD basis with density fitting, in SMD's continuum of water at 25 °C, with SMD18's radii for Br and I and at least 2 Å for each metal. Elements past Kr have def2's scalar-relativistic core potentials, and there is no other relativity, no spin–orbit coupling and no counterpoise correction. The second continuum is C-PCM, with 1.2 times the van der Waals radii (1.32 Å for H, and at least 2.4 Å for metals) and no surface tensions. The values in a vacuum are on the same structures. There most ions with two or more negative charges don't bind their last electrons, which only the basis holds in. Open shells are unrestricted. Several fillings of the centre's open shell were tried where its levels lie close.", "water": "With outer waters, a water molecule's chemical potential is the step from (H₂O)₁₂ to (H₂O)₁₃, by the means of about 16 searches of each. Without them, it's that of one molecule in the continuum, at 55.34 mol/L.", "electrons": "The electron is at the standard hydrogen electrode, with H₂ gas at 1 bar calculated in the same method.", "properties": "Charges, spins and Wiberg's bond orders are of ωB97M-V's orbitals in SMD, in intrinsic atomic orbitals that are built on the free atoms' Hartree–Fock orbitals. The frontier levels are that calculation's too, where the lowest empty one is often a diffuse state, and the dipole is about the centre of mass.", "tests": "Of 464 species that were searched again with twice the starts, 13 came out over 14 kJ/mol lower with outer waters, which is 2.5 powers of ten in a constant, and 13 as much higher. The largest fall was 25 kJ/mol. Of 925 searches of outer waters on ions that had several, 1 ended over 25 kJ/mol above their middle one, or the lower of two. Such a stray is left out, but wouldn't be noticed in a complex with a ligand, which nearly always has only one. In 189 reactions with no outer waters, ωB97M-V/def2-QZVPPD was 2.9 kJ/mol from the main method on average (4.2% of their free energies' mean size). In 189 reactions with no outer waters, ωB97M-V by Psi4 was 0.9 kJ/mol from the main method on average (1.3% of their free energies' mean size).", "runs": "The runs below include those on rival forms, whose warnings needn't apply to the forms that are used."}, "results": [{"model": "with 12 outer waters", "equation": "[MoO₂(H₂O)₄]²⁺ + H⁺ + e⁻ ⇌ [MoO(OH)(H₂O)₄]²⁺", "known_error": "Against 76 potentials that were measured, or follow from measured constants, ωB97M-V's values with 12 outer waters were 0.20 V off on average (34% of their mean size), with a mean error of +0.12. The other methods' average misses were: PBE0-D3(BJ) 0.19, r²SCAN-D4 0.31, CCSD(T) 0.08 (on 12). Between like-charged cases that differ only in the ion or the ligand, the 104 changes were off by 35% of their measured mean size, and 96% of the 83 of 0.2 V or more had the right sign. Within one oxidation state, the 46 changes were off by 14% of their measured mean size, and 100% of the 35 of 0.2 V or more had the right sign. The check of ωB97M-V, whose marks were 0.3 V, 50% and 85%, was passed. For the 7 with this case's charges, the mean error was +0.11, with a standard deviation of 0.21. For the 47 with only water's ligands, the mean error was +0.14, with a standard deviation of 0.27. Too few have this ion to give an error for those.", "scatter": "Independent searches of one solute's outer waters scatter by about 6 kJ/mol, which here is a standard deviation of about 0.05 in the value.", "standard potential against the hydrogen electrode, in V": {"ωB97M-V": 0.54, "PBE0-D3(BJ)": 0.33, "r²SCAN-D4": -0.01}, "agreement": "The 3 methods differ in sign, and span 0.55, or 102% of ωB97M-V's value. They share the structures and the model of the water, whose errors aren't in that spread."}, {"model": "with no outer waters", "equation": "[MoO₂(H₂O)₄]²⁺ + H⁺ + e⁻ ⇌ [MoO(OH)(H₂O)₄]²⁺", "known_error": "Against 76 potentials that were measured, or follow from measured constants, ωB97M-V's values with no outer waters were 0.47 V off on average (83% of their mean size), with a mean error of +0.43. The other methods' average misses were: PBE0-D3(BJ) 0.36, r²SCAN-D4 0.27, LC-ωPBE-D3(BJ) 0.44, CCSD(T) 0.29 (on 12). Between like-charged cases that differ only in the ion or the ligand, the 104 changes were off by 29% of their measured mean size, and 99% of the 83 of 0.2 V or more had the right sign. Within one oxidation state, the 46 changes were off by 18% of their measured mean size, and 100% of the 35 of 0.2 V or more had the right sign. The check of ωB97M-V, whose marks were 0.3 V, 50% and 85%, was missed. For the 7 with this case's charges, the mean error was +0.40, with a standard deviation of 0.06. For the 47 with only water's ligands, the mean error was +0.43, with a standard deviation of 0.37. Too few have this ion to give an error for those.", "standard potential against the hydrogen electrode, in V": {"ωB97M-V": 0.69, "PBE0-D3(BJ)": 0.6, "r²SCAN-D4": 0.27, "LC-ωPBE-D3(BJ)": 0.78}, "agreement": "The 4 methods agree in sign, and span 0.51, or 74% of ωB97M-V's value. They share the structures and the model of the water, whose errors aren't in that spread.", "in_another_continuum": {"ωB97M-V in C-PCM": 0.73}}], "change_per_unit_of_pH_V": -0.059, "free_energy's_parts_kJ_per_mol, with H₂ as the reductant": {"ωB97M-V energy in a vacuum": -97.5, "ωB97M-V SMD solvation": 5.2, "B3LYP-D4 nuclear motion, with spin and symmetry": 25.7, "total with no outer waters": -66.6, "ωB97M-V change to the model with outer waters": 14.2, "total with 12 outer waters": -52.4}, "species": [{"species": "[MoO₂(H₂O)₄]²⁺", "spin": "singlet", "coordination_number": 6, "shape": "distorted octahedral", "opposite_each_other": ["H₂O and H₂O", "H₂O and O", "H₂O and O"], "bonds_to_the_centre": [{"donor": "O", "B3LYP-D4_lengths_Å": [1.676, 1.677], "ωB97M-V_bond_orders": [1.94, 1.94]}, {"donor": "H₂O", "B3LYP-D4_lengths_Å": [2.088, 2.094, 2.224, 2.23], "ωB97M-V_bond_orders": [0.4, 0.4, 0.25, 0.24]}], "ωB97M-V_charges_e": {"Mo": 1.93, "H₂O, on average": 0.24, "O, on average": -0.44}, "most_positive_proton": {"on": "O", "ωB97M-V_charge_e": 0.471, "B3LYP-D4_bond_length_Å": 0.976}, "ωB97M-V_levels_eV": {"highest filled": -12.214, "lowest empty": -1.5}, "ωB97M-V_dipole_D": 14.64, "ωB97M-V_SMD_solvation_energy_kJ_per_mol": -1042.8, "B3LYP-D4_zero_point_energy_kJ_per_mol": 278.3, "symmetry_number": 2, "searched": {"relaxations by the learned potential": 264, "constitutions ranked by DFT": 11, "forms that DFT began to relax": 7}, "B3LYP-D4_harmonic_wavenumbers_cm⁻¹": "10 67 131 147 152 158 180 187 199 219 240 246 251 296 349 357 372 385 424 486 492 607 740 757 774 977 1035 1569 1575 1578 1641 3673 3681 3722 3730 3751 3758 3802 3811", "B3LYP-D4_atoms_Å": "Mo 0.000 0.000 0.000; O -1.800 -0.771 1.054; O 0.410 0.830 1.397; O 1.119 0.486 -1.151; O -1.397 1.368 -0.751; O -0.826 -1.461 -1.468; O 0.967 -1.732 0.650; H -2.598 -1.113 0.614; H -2.084 -0.343 1.881; H -1.430 1.517 -1.715; H -2.311 1.364 -0.409; H -1.606 -2.026 -1.336; H -0.759 -1.269 -2.419; H 0.873 -2.005 1.582; H 0.942 -2.532 0.090", "its_clusters_with_outer_waters": [{"hydrogen_bonds_given_to_the_outer_waters": 8, "hydrogen_bonds_taken_from_them": 3, "ωB97M-V_charge_on_them_e": 0.85, "B3LYP-D4_bonds_to_the_centre_Å": {"O": [1.692, 1.699], "H₂O": [1.977, 2.078, 2.224, 2.258]}, "ωB97M-V_chemical_potential_less_that_with_no_outer_waters_kJ_per_mol": -83.4}, {"hydrogen_bonds_given_to_the_outer_waters": 8, "hydrogen_bonds_taken_from_them": 2, "ωB97M-V_charge_on_them_e": 0.86, "B3LYP-D4_bonds_to_the_centre_Å": {"O": [1.696, 1.698], "H₂O": [2.019, 2.021, 2.21, 2.231]}, "ωB97M-V_chemical_potential_less_that_with_no_outer_waters_kJ_per_mol": -86.8}], "the_first_cluster's_B3LYP-D4_atoms_Å": "Mo 0.000 0.000 0.000; O -1.594 -1.297 0.936; O -0.061 0.937 1.415; O 1.234 0.658 -0.953; O -1.504 0.842 -0.969; O -0.292 -1.646 -1.467; O 1.268 -1.429 0.816; H -2.109 -1.871 0.301; H -2.268 -0.816 1.496; H -1.481 0.874 -2.024; H -2.518 0.870 -0.616; H -1.185 -2.084 -1.474; H -0.040 -1.448 -2.411; H 0.896 -2.027 1.548; H 1.807 -1.988 0.173; O 2.977 -0.725 -2.836; H 2.973 -1.499 -2.232; H 2.655 -0.003 -2.268; O -1.770 1.822 3.507; H -1.443 1.589 4.389; H -1.044 1.585 2.895; O 2.705 -2.793 -0.916; H 3.521 -3.170 -0.548; H 2.215 -3.550 -1.279; O -3.309 -5.316 -1.036; H -3.332 -5.707 -0.148; H -2.659 -5.851 -1.520; O 0.509 -0.995 -3.928; H 0.455 -1.663 -4.627; H 1.470 -0.913 -3.685; O 0.041 -2.796 2.638; H 0.051 -3.759 2.521; H -0.789 -2.489 2.214; O -2.708 -2.649 -1.037; H -3.486 -2.159 -1.398; H -2.927 -3.612 -1.034; O -3.426 0.044 2.330; H -4.014 -0.439 2.930; H -2.921 0.697 2.882; O -1.422 0.932 -3.466; H -2.277 0.595 -3.824; H -0.735 0.282 -3.742; O -3.891 0.016 -4.332; H -3.847 -0.620 -5.066; H -4.445 0.741 -4.664; O -4.717 -1.033 -1.931; H -4.504 -0.684 -2.831; H -5.637 -1.336 -1.970; O -3.862 0.913 -0.226; H -3.869 0.602 0.711; H -4.289 0.202 -0.766"}, {"species": "[MoO(OH)(H₂O)₄]²⁺", "spin": "doublet", "spins_tried": ["doublet"], "ωB97M-V_⟨S²⟩": 0.757, "coordination_number": 6, "shape": "distorted octahedral", "opposite_each_other": ["H₂O and H₂O", "H₂O and O", "H₂O and OH"], "bonds_to_the_centre": [{"donor": "O", "B3LYP-D4_lengths_Å": [1.663], "ωB97M-V_bond_orders": [2.04]}, {"donor": "OH", "B3LYP-D4_lengths_Å": [1.886], "ωB97M-V_bond_orders": [0.9]}, {"donor": "H₂O", "B3LYP-D4_lengths_Å": [2.085, 2.088, 2.197, 2.273], "ωB97M-V_bond_orders": [0.4, 0.4, 0.3, 0.23]}], "ωB97M-V_charges_e": {"Mo": 1.86, "OH": -0.35, "H₂O, on average": 0.23, "O": -0.43}, "ωB97M-V_spin_on_the_centre": 1.01, "most_positive_proton": {"on": "O", "ωB97M-V_charge_e": 0.464, "B3LYP-D4_bond_length_Å": 0.975}, "ωB97M-V_levels_eV": {"highest filled": -10.35, "lowest empty": -1.22}, "ωB97M-V_dipole_D": 12.76, "ωB97M-V_SMD_solvation_energy_kJ_per_mol": -1037.6, "B3LYP-D4_zero_point_energy_kJ_per_mol": 304.8, "symmetry_number": 1, "searched": {"relaxations by the learned potential": 264, "constitutions ranked by DFT": 6, "forms that DFT began to relax": 6}, "B3LYP-D4_harmonic_wavenumbers_cm⁻¹": "84 101 116 136 155 166 167 187 190 212 233 239 271 286 308 316 328 343 388 420 467 470 611 653 688 721 748 909 1025 1575 1582 1591 1596 3686 3689 3719 3723 3727 3765 3765 3798 3802", "B3LYP-D4_atoms_Å": "Mo 0.000 0.000 0.000; O -1.436 1.222 0.037; O 0.821 0.918 1.911; O 1.232 1.466 -0.826; O -1.112 -1.143 1.348; O 1.790 -1.193 0.449; O -0.201 -0.939 -1.358; H -1.384 2.092 -0.399; H 1.756 1.184 1.943; H 0.632 0.473 2.755; H 0.950 2.399 -0.853; H 2.196 1.438 -0.678; H -0.667 -1.741 1.977; H -1.901 -0.769 1.782; H 2.122 -1.256 1.361; H 1.847 -2.083 0.059", "its_clusters_with_outer_waters": [{"hydrogen_bonds_given_to_the_outer_waters": 9, "hydrogen_bonds_taken_from_them": 2, "ωB97M-V_charge_on_them_e": 0.77, "B3LYP-D4_bonds_to_the_centre_Å": {"O": [1.675], "OH": [1.915], "H₂O": [2.059, 2.076, 2.164, 2.26]}, "ωB97M-V_chemical_potential_less_that_with_no_outer_waters_kJ_per_mol": -69.9}, {"hydrogen_bonds_given_to_the_outer_waters": 8, "hydrogen_bonds_taken_from_them": 1, "ωB97M-V_charge_on_them_e": 0.8, "B3LYP-D4_bonds_to_the_centre_Å": {"O": [1.673], "OH": [1.917], "H₂O": [2.048, 2.061, 2.121, 2.356]}, "ωB97M-V_chemical_potential_less_that_with_no_outer_waters_kJ_per_mol": -72.0}, {"hydrogen_bonds_given_to_the_outer_waters": 9, "hydrogen_bonds_taken_from_them": 1, "ωB97M-V_charge_on_them_e": 0.79, "B3LYP-D4_bonds_to_the_centre_Å": {"O": [1.671], "OH": [1.923], "H₂O": [2.066, 2.069, 2.107, 2.319]}, "ωB97M-V_chemical_potential_less_that_with_no_outer_waters_kJ_per_mol": -70.8}], "the_first_cluster's_B3LYP-D4_atoms_Å": "Mo 0.000 0.000 0.000; O -1.661 0.949 -0.073; O 0.414 1.042 1.962; O 0.990 1.664 -0.749; O -0.927 -1.351 1.248; O 1.898 -0.831 0.625; O 0.053 -0.881 -1.424; H -1.742 1.891 0.223; H 1.081 1.769 2.028; H -0.378 1.311 2.499; H 0.741 2.597 -0.404; H 1.991 1.586 -0.731; H -0.385 -1.999 1.795; H -1.765 -1.092 1.767; H 2.076 -0.802 1.613; H 1.985 -1.805 0.379; O -2.018 3.370 1.132; H -2.074 2.911 2.004; H -2.842 3.867 1.023; O 0.580 -3.000 2.634; H 1.191 -2.356 3.066; H 0.176 -3.525 3.343; O 2.183 -0.896 3.257; H 3.061 -0.793 3.705; H 1.659 -0.105 3.465; O 0.477 3.991 0.211; H -0.429 3.896 0.589; H 1.083 3.901 0.977; O -1.845 1.688 3.266; H -1.869 1.870 4.217; H -2.376 0.863 3.117; O 4.619 -0.734 4.444; H 5.249 -0.171 3.968; H 4.602 -0.372 5.345; O 1.910 -3.429 0.242; H 1.471 -3.561 1.111; H 2.770 -3.871 0.316; O -4.261 -2.439 4.152; H -3.843 -3.314 4.119; H -4.229 -2.190 5.089; O 3.559 1.081 -0.609; H 3.281 0.290 -0.102; H 4.094 1.606 0.006; O -3.057 -0.612 2.518; H -3.667 -0.439 1.759; H -3.493 -1.276 3.107; O -4.187 -0.051 0.117; H -3.295 0.339 -0.063; H -4.809 0.688 0.033; O 2.228 3.063 2.185; H 2.383 3.412 3.077; H 3.110 2.861 1.831"}], "run_times": ["a search by a learned potential (OrbMol-v2, with a cheap continuum), with single points by B3LYP-D4 in C-PCM water in PySCF, 3 runs (3 to 19 atoms): 18 to 144 s each on 8 vCPUs (AMD EPYC, Intel Xeon).", "relaxation of the likeliest forms by B3LYP-D4 in C-PCM water, in PySCF, 3 runs (15 to 18 atoms): 87 to 638 s each on 8 vCPUs (AMD EPYC).", "a search by a learned potential (OrbMol-v2, with a cheap continuum), with single points and forces by B3LYP-D4 in C-PCM water in PySCF, 2 runs (18 to 19 atoms): 263 to 316 s each on 8 vCPUs (AMD EPYC).", "relaxation of the likeliest forms by B3LYP-D4 in C-PCM water, in PySCF (3 atoms): 17 s on 4 vCPUs (AMD EPYC).", "vibrations by B3LYP-D4 in C-PCM water, in PySCF, 2 runs (2 to 3 atoms): 5 to 7 s each on 4 vCPUs (AMD EPYC).", "def2-TZVPD single points in PySCF, in four functionals in SMD water, and in ωB97M-V also in C-PCM and a vacuum, 10 runs (2 to 18 atoms): 5 to 571 s each on 4 vCPUs (AMD EPYC).", "vibrations by B3LYP-D4 in C-PCM water, in PySCF, 2 runs (15 to 16 atoms): 232 to 244 s each on 16 vCPUs (AMD EPYC).", "a search for forms with more bound waters by a learned potential (OrbMol-v2, with a cheap continuum), with single points by B3LYP-D4 in C-PCM water in PySCF (18 atoms): 45 s on 8 vCPUs (AMD EPYC).", "a search of outer waters by a learned potential (OrbMol-v2, with a cheap continuum), 7 runs (51 to 54 atoms): 812 to 1,566 s each on 32 vCPUs (AMD EPYC, Intel Xeon).", "relaxation with outer waters by B3LYP-D4 in C-PCM water, in PySCF, 14 runs (51 to 54 atoms): 787 to 2,344 s each on 16 vCPUs (AMD EPYC, Intel Xeon).", "a search of outer waters by a learned potential (OrbMol-v2, with a cheap continuum), with a closed-shell stand-in for the centre, 7 runs (51 to 54 atoms): 836 to 1,684 s each on 32 vCPUs (AMD EPYC, Intel Xeon).", "def2-TZVPD single points in PySCF, in three functionals in SMD water, 7 runs (51 to 54 atoms): 881 to 1,600 s each on 16 vCPUs (AMD EPYC, Intel Xeon).", "vibrations with outer waters by B3LYP-D4 in C-PCM water, in PySCF, 13 runs (51 to 52 atoms): 1,398 to 2,744 s each on 32 vCPUs (AMD EPYC, Intel Xeon).", "relaxation by B3LYP-D4 in C-PCM water, in PySCF (2 atoms): 17 s on 4 vCPUs (AMD EPYC)."]}